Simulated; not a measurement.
{"material": "amorphous SiO₂/largely crystalline HfO₂ with an oxide layer of Ge, at 10.9×10¹⁴ cations/cm²", "family": "thinner and thicker dipole layers between amorphous silica and largely crystalline hafnia", "design": {"dopant": "Ge", "codopant": null, "share": 50, "cations": 12}, "added_cations_1e14_per_cm2": {"Ge": 10.88}, "method": "Learned potentials made this structure. NEP89 quenched the two films, and PET-MAD relaxed them, and then, with every mass set to 25 u, melted the middle of the stack at 5000 K, held it at 3200 K for 4.5 ps, cooled it to 1400 K in 9 ps and then to 100 K, and relaxed it. r²SCAN at 500 eV (PAW, Γ point, dipole correction) then relaxed it for up to 12 steps, towards 0.12 eV/Å. Atoms tagged 0 stayed where the potentials put them, and those tagged 2 moved as one body. The undoped stacks' and crystalline oxides' values were calculated beforehand in the DFT code, with the same PAW files. A threshold shift is the vacuum step of a blank, which is the same stack with a layer of HfO₂, less this stack's. The blank's layer has as many cations as this one. What HSE06 adds to the blank is taken from a blank with eight. No cell was tested for whether bonds still join the silica to the hafnia.", "check_against_measurements": "At this dose the method failed its check. With La, Al and Y, mean shifts from the blank were 0.37 V off, where predicting no shift gives 0.29, though the three came out in the measured order. From the stack with no layer, which wasn't the check's zero, they were 0.20 V off. The measured values were interpolated or scaled from other doses, and the other elements and quantities are unchecked at this one. No measured shift was compared for Ge.", "limits": "There is no silicon channel, gate metal or fixed charge, and the layer was put at the interface by hand. The potentials have no explicit long-range electrostatics. PET-MAD's energies favour large dipoles more than r²SCAN's do, so it probably exaggerates differences between layers. The slab's free faces can set its gap. The melt's height is fixed by an assumed volume for each oxide, which the added thickness mostly repeats.", "note": "This is one small glass. Its step scatters from glass to glass by 0.6 to 1.2 V, depending on the layer, so only the mean of many is a prediction. A state's shares are as the DFT code divides it among the atoms, and another division would give other shares.", "zero_of_the_shifts": "The blank only adds HfO₂ to HfO₂, which should shift nothing, yet its vacuum step lies 0.41 ± 0.05 V from that of the stack with no layer, for an unknown cause. So the zero of these shifts is unsure by about that much, and those from the blank were mostly more negative than the measured ones. This layer's mean shift is negative from the blank and positive from the stack with no layer, so the calculation doesn't show which way it moves a threshold.", "threshold_shift_of_all_cells_V": {"mean": -0.323, "standard_error": 0.074, "cells": 127, "mean_from_the_stack_with_no_layer": 0.088}, "r2SCAN": {"vacuum_step_hafnia_less_silica_eV": -0.887, "slab_gap_eV": 3.646, "highest_filled_state_shares": {"Si": 0.0, "O": 0.95, "Hf": 0.05, "Ge": 0.0}, "lowest_empty_state_shares": {"Si": 0.02, "O": 0.59, "Hf": 0.16, "Ge": 0.23}, "threshold_shift_V": -0.542, "largest_force_left_eV_per_angstrom": 0.061, "dopants": {"Ge": {"effective_coordination_number": 4.46, "oxygen_bond_angstrom": 1.792, "share_of_its_oxygens_on_Si": 0.24, "share_of_its_oxygens_on_Hf": 0.61}}, "Si_O_Si_bridges": 41, "oxygens_on_one_Si": 14, "O_O_bonds": 0}, "structure_from_the_learned_potentials": {"cell_angstrom": [10.5, 10.5, 31.0], "elements": "Si Si O O O Si O Si Si O O Si O O Si O O O O O O Si O O Si Si Si Si O O O Si O O O O Si O Si O O O O O Si O O O Si O O Si O Si O O Si O O O Si O Si O O O O O Si O Si O O O O Hf O Hf O Hf O O Hf O Hf Hf O O Hf O O O Hf O Hf O Hf O O O Hf O Hf O Hf Hf O Hf O O O O O O O O O O O O Hf O O O O Hf Hf O O Hf O O O Hf Hf Hf O Hf O O Hf O O O O O Ge O O O Ge Ge O O Ge Ge O O O O Ge O O O O Ge Ge Ge O O O O O O O O O Ge Ge Ge", "tags": "011011000100011110110110101111011001110111111100100100111010000011000100212111112222122221121212211111221112212111212121221212121222212221112211111111111111111111111111111111111111", "positions_angstrom": [[5.265, 9.789, 6.486], [7.516, 5.797, 9.55], [1.199, 4.026, 13.89], [4.364, 3.748, 6.89], [9.474, 2.781, 10.972], [0.453, 5.255, 13.138], [2.082, 4.79, 7.541], [4.171, 7.804, 8.499], [0.012, 1.104, 7.212], [4.967, 8.036, 12.225], [4.382, 6.175, 8.218], [0.307, 8.926, 6.221], [2.952, 1.602, 7.696], [9.222, 1.394, 13.322], [9.071, 9.101, 11.347], [4.926, 0.317, 15.125], [5.481, 1.514, 17.472], [5.263, 8.869, 7.863], [0.609, 8.746, 14.816], [9.238, 0.172, 11.024], [6.665, 4.502, 9.011], [3.488, 7.752, 11.604], [1.752, 2.929, 9.425], [0.81, 10.486, 6.324], [9.82, 1.447, 11.825], [8.231, 9.89, 6.458], [0.96, 8.224, 13.318], [6.498, 7.599, 11.898], [0.463, 4.894, 11.569], [0.916, 1.359, 12.001], [0.596, 0.721, 8.711], [4.164, 1.363, 14.202], [5.125, 4.714, 12.714], [3.448, 6.298, 5.85], [4.139, 8.991, 5.56], [7.528, 8.851, 11.804], [2.489, 1.543, 11.825], [6.321, 2.963, 11.195], [2.056, 1.378, 9.029], [2.324, 8.577, 12.419], [9.352, 8.224, 10.025], [3.062, 0.104, 17.165], [6.56, 6.786, 10.467], [5.283, 2.27, 13.536], [9.858, 4.296, 10.547], [3.238, 0.751, 13.035], [1.498, 8.148, 5.43], [10.365, 4.466, 9.017], [6.093, 0.588, 16.26], [6.758, 9.815, 5.799], [2.825, 8.132, 7.641], [5.681, 3.541, 9.825], [8.307, 6.558, 8.31], [2.994, 7.885, 6.033], [3.739, 8.101, 10.029], [2.835, 0.86, 10.363], [6.073, 3.393, 12.737], [8.932, 0.849, 6.849], [10.162, 8.618, 12.427], [9.318, 9.075, 5.532], [3.603, 5.219, 7.11], [0.397, 2.699, 7.102], [4.455, 2.186, 7.497], [5.073, 0.924, 6.66], [4.307, 4.349, 10.069], [8.552, 5.227, 10.654], [5.297, 2.321, 8.896], [10.45, 8.149, 7.639], [1.056, 3.74, 8.211], [3.015, 6.182, 11.703], [9.045, 8.014, 8.469], [8.076, 9.159, 7.891], [2.156, 5.618, 25.51], [0.808, 1.348, 15.499], [9.151, 5.618, 25.507], [9.326, 1.403, 15.25], [9.298, 3.451, 15.743], [3.928, 9.364, 20.942], [10.417, 9.936, 19.706], [7.445, 0.154, 21.373], [9.144, 2.808, 25.566], [2.15, 0.367, 25.516], [0.402, 1.659, 25.144], [0.406, 0.406, 23.561], [10.207, 4.427, 17.512], [9.158, 9.496, 24.047], [9.156, 0.369, 25.518], [0.401, 3.132, 23.758], [3.903, 6.907, 25.143], [9.362, 4.37, 21.561], [2.809, 8.492, 19.248], [5.653, 8.057, 25.57], [6.752, 8.83, 18.548], [5.649, 0.367, 25.503], [2.421, 3.222, 19.88], [7.411, 0.4, 23.56], [2.154, 4.245, 24.039], [3.004, 2.414, 18.072], [9.434, 2.468, 18.556], [7.954, 0.307, 19.192], [8.527, 3.044, 20.331], [4.623, 7.534, 21.068], [9.148, 4.243, 24.041], [7.389, 5.654, 23.56], [0.51, 0.423, 21.511], [3.873, 5.816, 21.468], [1.432, 3.624, 16.622], [5.646, 4.247, 24.043], [2.156, 2.809, 25.567], [1.008, 8.606, 17.668], [2.153, 8.06, 25.568], [3.187, 6.314, 17.492], [1.227, 2.126, 20.929], [5.635, 9.946, 21.935], [7.408, 8.378, 23.758], [4.328, 2.091, 20.169], [5.648, 5.615, 25.521], [9.174, 1.499, 21.352], [3.891, 0.398, 23.555], [2.133, 6.5, 20.598], [5.654, 9.489, 24.039], [5.646, 2.808, 25.567], [2.088, 9.634, 21.906], [3.904, 8.374, 23.75], [9.284, 9.557, 21.887], [3.898, 1.658, 25.136], [1.724, 6.866, 18.605], [3.9, 3.122, 23.742], [6.798, 2.158, 21.021], [7.402, 6.907, 25.144], [0.406, 8.378, 23.748], [0.408, 5.655, 23.555], [7.396, 3.128, 23.748], [0.49, 5.564, 21.42], [0.406, 6.911, 25.138], [2.155, 9.495, 24.041], [3.907, 5.651, 23.559], [9.904, 8.326, 16.412], [0.914, 4.633, 19.247], [8.799, 8.312, 18.331], [7.399, 1.661, 25.139], [9.158, 8.057, 25.57], [5.293, 7.182, 15.585], [2.156, 4.4, 21.878], [2.914, 3.11, 12.044], [1.15, 6.627, 13.51], [2.351, 3.894, 15.155], [3.55, 5.112, 15.06], [8.228, 8.04, 15.395], [5.461, 4.648, 17.145], [6.914, 7.037, 14.922], [4.44, 5.866, 16.388], [7.367, 1.342, 15.644], [4.039, 4.53, 19.902], [9.235, 8.532, 20.129], [1.983, 1.613, 16.761], [9.453, 5.41, 13.694], [0.88, 0.89, 18.106], [10.184, 7.112, 20.404], [7.497, 8.67, 20.515], [9.547, 0.611, 18.415], [0.176, 6.314, 17.083], [2.827, 0.355, 19.723], [6.96, 6.746, 13.204], [5.167, 10.01, 19.3], [6.739, 5.263, 18.184], [4.241, 0.988, 18.612], [8.369, 4.457, 14.619], [5.448, 4.428, 21.938], [6.735, 4.074, 19.534], [6.453, 9.625, 16.807], [9.398, 10.39, 16.762], [6.269, 6.905, 18.418], [3.215, 2.304, 15.244], [7.418, 5.483, 15.624], [8.467, 5.026, 18.16], [7.479, 3.574, 13.461], [5.471, 3.357, 20.56], [1.968, 9.873, 18.456], [3.72, 4.618, 11.659]]}, "structure_after_r2SCAN": {"cell_angstrom": [10.5, 10.5, 31.0], "elements": "Si Si O O O Si O Si Si O O Si O O Si O O O O O O Si O O Si Si Si Si O O O Si O O O O Si O Si O O O O O Si O O O Si O O Si O Si O O Si O O O Si O Si O O O O O Si O Si O O O O Hf O Hf O Hf O O Hf O Hf Hf O O Hf O O O Hf O Hf O Hf O O O Hf O Hf O Hf Hf O Hf O O O O O O O O O O O O Hf O O O O Hf Hf O O Hf O O O Hf Hf Hf O Hf O O Hf O O O O O Ge O O O Ge Ge O O Ge Ge O O O O Ge O O O O Ge Ge Ge O O O O O O O O O Ge Ge Ge", "tags": "011011000100011110110110101111011001110111111100100100111010000011000100212111112222122221121212211111221112212111212121221212121222212221112211111111111111111111111111111111111111", "positions_angstrom": [[5.265, 9.789, 6.486], [7.536, 5.784, 9.555], [1.331, 3.984, 13.873], [4.364, 3.748, 6.89], [9.588, 2.748, 10.999], [0.539, 5.22, 13.181], [2.082, 4.79, 7.541], [4.171, 7.804, 8.499], [0.012, 1.104, 7.212], [5.04, 8.076, 12.209], [4.382, 6.175, 8.218], [0.307, 8.926, 6.221], [2.952, 1.602, 7.696], [9.344, 1.311, 13.335], [9.153, 9.082, 11.346], [5.076, 0.245, 15.102], [5.629, 1.387, 17.481], [5.263, 8.869, 7.863], [0.65, 8.708, 14.815], [9.402, 0.141, 11.028], [6.665, 4.502, 9.011], [3.557, 7.754, 11.624], [1.756, 2.93, 9.423], [0.81, 10.486, 6.324], [9.957, 1.415, 11.848], [8.231, 9.89, 6.458], [1.022, 8.185, 13.326], [6.571, 7.631, 11.898], [0.469, 4.905, 11.602], [1.052, 1.357, 12.069], [0.596, 0.721, 8.711], [4.335, 1.32, 14.194], [5.292, 4.699, 12.706], [3.448, 6.298, 5.85], [4.139, 8.991, 5.56], [7.6, 8.885, 11.791], [2.62, 1.536, 11.827], [6.333, 2.891, 11.168], [2.056, 1.378, 9.029], [2.383, 8.565, 12.434], [9.385, 8.203, 10.018], [3.212, -0.032, 17.163], [6.615, 6.797, 10.475], [5.455, 2.296, 13.627], [9.892, 4.279, 10.564], [3.46, 0.734, 12.97], [1.498, 8.148, 5.43], [10.365, 4.466, 9.017], [6.233, 0.474, 16.259], [6.758, 9.815, 5.799], [2.825, 8.132, 7.641], [5.698, 3.529, 9.825], [8.307, 6.558, 8.31], [2.994, 7.885, 6.033], [3.754, 8.086, 10.034], [2.876, 0.866, 10.341], [6.215, 3.356, 12.714], [8.932, 0.849, 6.849], [10.221, 8.544, 12.422], [9.318, 9.075, 5.532], [3.603, 5.219, 7.11], [0.397, 2.699, 7.102], [4.455, 2.186, 7.497], [5.073, 0.924, 6.66], [4.344, 4.361, 10.091], [8.559, 5.175, 10.653], [5.297, 2.321, 8.896], [10.45, 8.149, 7.639], [1.056, 3.74, 8.211], [3.135, 6.176, 11.77], [9.045, 8.014, 8.469], [8.076, 9.159, 7.891], [2.342, 5.437, 25.524], [0.951, 1.238, 15.515], [9.338, 5.437, 25.52], [9.474, 1.245, 15.26], [9.411, 3.288, 15.725], [4.102, 9.217, 20.952], [10.575, 9.794, 19.71], [7.604, -0.019, 21.394], [9.331, 2.627, 25.58], [2.337, 0.186, 25.53], [0.589, 1.478, 25.158], [0.593, 0.225, 23.574], [10.337, 4.291, 17.52], [9.344, 9.316, 24.06], [9.343, 0.188, 25.531], [0.588, 2.951, 23.771], [4.09, 6.726, 25.156], [9.549, 4.195, 21.596], [2.942, 8.345, 19.267], [5.84, 7.876, 25.583], [6.907, 8.684, 18.538], [5.835, 0.186, 25.516], [2.577, 3.094, 19.905], [7.598, 0.219, 23.574], [2.341, 4.064, 24.052], [3.141, 2.289, 18.078], [9.6, 2.337, 18.596], [8.128, 0.166, 19.213], [8.712, 2.849, 20.396], [4.772, 7.38, 21.059], [9.335, 4.062, 24.054], [7.576, 5.473, 23.574], [0.698, 0.252, 21.522], [4.062, 5.655, 21.487], [1.552, 3.512, 16.618], [5.833, 4.066, 24.056], [2.342, 2.629, 25.58], [1.163, 8.467, 17.66], [2.34, 7.879, 25.582], [3.282, 6.156, 17.524], [1.376, 1.967, 20.919], [5.808, 9.77, 21.946], [7.594, 8.197, 23.771], [4.505, 1.942, 20.163], [5.835, 5.434, 25.534], [9.344, 1.316, 21.414], [4.078, 0.217, 23.568], [2.311, 6.327, 20.627], [5.841, 9.308, 24.053], [5.832, 2.627, 25.58], [2.265, 9.466, 21.919], [4.091, 8.193, 23.763], [9.476, 9.361, 21.886], [4.085, 1.477, 25.15], [1.843, 6.736, 18.656], [4.087, 2.941, 23.755], [6.965, 1.989, 21.038], [7.589, 6.726, 25.158], [0.593, 8.197, 23.761], [0.594, 5.474, 23.569], [7.582, 2.947, 23.761], [0.66, 5.406, 21.443], [0.593, 6.73, 25.152], [2.342, 9.315, 24.054], [4.094, 5.47, 23.572], [10.033, 8.149, 16.455], [1.04, 4.477, 19.268], [8.956, 8.161, 18.349], [7.586, 1.48, 25.152], [9.345, 7.877, 25.583], [5.386, 7.059, 15.636], [2.332, 4.232, 21.878], [3.046, 3.098, 12.065], [1.244, 6.594, 13.528], [2.46, 3.786, 15.152], [3.68, 4.986, 15.072], [8.334, 7.746, 15.525], [5.531, 4.5, 17.213], [6.983, 6.863, 14.928], [4.543, 5.728, 16.427], [7.514, 1.218, 15.645], [4.23, 4.379, 19.916], [9.402, 8.382, 20.145], [2.135, 1.476, 16.775], [9.585, 5.361, 13.857], [1.035, 0.743, 18.105], [10.391, 6.963, 20.37], [7.656, 8.519, 20.512], [9.708, 0.476, 18.425], [0.311, 6.184, 17.117], [2.987, 0.205, 19.727], [7.052, 6.784, 13.191], [5.329, 9.866, 19.305], [6.85, 5.109, 18.192], [4.395, 0.856, 18.623], [8.473, 4.281, 14.6], [5.627, 4.252, 21.956], [6.947, 3.943, 19.558], [6.586, 9.505, 16.805], [9.534, 10.244, 16.78], [6.407, 6.763, 18.422], [3.33, 2.2, 15.228], [7.316, 5.209, 15.466], [8.556, 4.911, 17.969], [7.702, 3.505, 13.278], [5.658, 3.206, 20.558], [2.123, 9.731, 18.454], [3.846, 4.618, 11.713]]}, "run_times": ["melt and quench of 2 cells with the learned potential PET-MAD, 64 runs (180 atoms): 3,212 to 9,440 s each on 4 vCPUs (AMD EPYC, Intel Xeon).", "r²SCAN relaxation, 128 runs (180 atoms): 86 to 940 s each on 16 vCPUs (AMD EPYC, Intel Xeon).", "HSE06 single point, 4 runs (180 atoms): 495 to 1,134 s each on 16 vCPUs (AMD EPYC)."]}